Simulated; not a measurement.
{"material": "rutile TiO₂ with 2 In for Ti and 2 interstitial H in 8 formula units, in the lowest arrangement found, stress-free", "wanted": "its permittivity, soft modes and gap, as a capacitor's dielectric", "series": ["rutile TiO₂ with 2 M for Ti and 2 interstitial H in 8 formula units, in the lowest arrangement found, stress-free: M changes", "rutile TiO₂ with 2 In for Ti in 8 formula units, made neutral, in the lowest arrangement found, stress-free: what makes it neutral changes", "rutile TiO₂ with n times 1 In for Ti and 1 interstitial H, in the lowest arrangement found, stress-free: the share changes"], "method": "Plane-wave PAW DFT in VASP 6.6.1 (a patched build, r10 and r13), at 0 K and without spin, in a neutral periodic cell, Ti₆In₂H₂O₁₆. It has a cutoff of 600 eV, mostly the GW potentials, a correction for Pulay stress, and 16 k-points, moved a quarter of a step off Γ. The learned potential PET-MAD relaxed all 264 distinct arrangements of the added and missing atoms. It then searched for distortions from 222 shaken starts, and PBEsol relaxed its lowest 6 minima and went on from the lowest. The arrangements had two searches, of which the second and longer favoured symmetric ones, and replaced the first only if PBEsol put it 3 meV per formula unit lower. As the cell repeats, its added In atoms form endless sheets of sites under 4.7 Å apart. Each functional relaxed the atoms and the lattice itself, and went on downhill wherever a vibration at Γ was unstable, alone or with a strain, whose stiffness was taken from the learned potential. So only distortions with this cell's period were tried. PBEsol then relaxed the cell again from each minimum of a later search that had been lower, though by under 3 meV per formula unit. Its lowest may have another arrangement of the atoms, and the other functionals went on from that one. In r²SCAN+rVV10 the earlier arrangement stayed lower, and was kept. Since the functionals then had different forms of the rutile cell, r²SCAN+rVV10, PBEsol and the LDA each relaxed another functional's form too. That gave no minimum of this phase over 0.5 meV per formula unit below the one that each functional already had, which may be such a form itself. Force constants are by central differences: along all 75 directions in PBEsol, and along the soft and polar ones (11 in r²SCAN+rVV10 and 10 in the LDA) in the others, with PBEsol's between the rest. Optical permittivities and Born charges are by perturbation theory, which VASP doesn't have for meta-GGAs. So each permittivity that is labelled r²SCAN+rVV10 has that functional's structure and forces, but PBEsol's optical part and Born charges on that structure. For fields of 1 MV/cm, the atoms are relaxed at fixed strain under the field's forces on their zero-field Born charges, with the symmetry that the field leaves. Gaps are on a finer mesh through Γ. A hybrid's is for the r²SCAN+rVV10 structure, as PBEsol's gap there plus the hybrid's change from it on a coarse mesh. The dielectric-dependent hybrid is PBE0 with its share of exact exchange set to 1 over PBEsol's mean optical permittivity there.", "definitions": "Permittivities are relative and at fixed strain, for one domain with classical ions at 0 K, and have no part from moving walls, hopping defects or carriers. a, b and c are the conventional axes of the ideal rutile structure, as this cell deforms them. Where it shears them, values along a, b and c are along the three perpendicular directions that lie nearest to them. A mean is a third of the trace. A numerical range is for every force constant being 0.1 eV/Å² stiffer or softer, and a permittivity is given as over a value where a direction that carries a dipole is too flat to resolve. The permittivity between two fields is the change in electric displacement over the change in field, each applied to the relaxed cell. An axis's soft mode is the lowest transverse vibration that gives at least a tenth of the ions' permittivity along it, or else the one that gives most. Where several give about a tenth, a slight change in the forces can change which that is. A negative frequency is an imaginary one. A polar distortion is one that allows a polarisation which the ions on their ideal sites wouldn't, and may be only a dopant's off-centring. Shifts are from the nearest ideal sites, less the anions' mean shift. Their polarisation has no part from the electrons, and includes that of the atoms that move around a dopant or vacancy, which isn't ferroelectricity. Space groups hold within 0.012 Å, and coordinations are Hoppe's effective ones. A cell's framework is the bonds of the cations on Ti's sites, up to 1.3 times each one's mean length. The cell counts as its phase while it keeps most of the ideal framework's bonds, gains few others, and keeps roughly its shape, so it may be tilted, distorted, or rebuilt around a dopant.", "known_errors": ["Against measurements, where the first method is judged by marks that were set beforehand. In these checks alone, a cell with any polar distortion counts as having a 1/ε of 0, since none of the measured crystals is ferroelectric.", "1/ε of rutile, anatase, SnO₂ and GeO₂ at room temperature, in r²SCAN+rVV10, PBEsol and the LDA: 7 values are off by a mean 27%, 31% and 21%, or with signs −23%, −31% and −19% (mark 20%). That misses.", "1/ε of rutile, titanates and BaZrO₃ under 50 K, in r²SCAN+rVV10, PBEsol and the LDA: 6 values are off by a mean 32%, 49% and 31%, or with signs −27%, −49% and −2.7% (mark 20%). That misses.", "1/ε between undoped oxides or their axes, in r²SCAN+rVV10, PBEsol and the LDA: 20 changes are off by 23%, 24% and 26% of their mean size (mark 50%); the sign is right in 20, 20 and 20 of 20 (mark 80%). That passes. Scored again afterwards, with each polar cell's own permittivity: 20 changes are off by 24%, 26% and 26% of their mean size; the sign is right in 20, 19 and 20 of 20.", "1/ε with doping or alloying, in rutile, perovskites and MgO, where Al in rutile has only a sign, in r²SCAN+rVV10, PBEsol and the LDA: 7 changes are off by 132%, 122% and 136% of their mean size (mark 50%); the sign is right in 8, 5 and 7 of 10 (mark 80%). That misses. Scored again afterwards, with each polar cell's own permittivity: 7 changes are off by 62%, 72% and 63% of their mean size; the sign is right in 8, 6 and 7 of 10.", "SrTiO₃'s permittivity between ±1 MV/cm at room temperature, from a fit that is probably extrapolated, and which of two directions in rutile a field lowers more, in r²SCAN+rVV10, PBEsol and the LDA: 1 value is off by 39%, 54% and 17%, or with signs 39%, 54% and 17% (mark 30%); the sign is right in 1, 1 and 1 of 1 (mark 100%). That misses.", "Undoped oxides' soft modes at room temperature, in r²SCAN+rVV10, PBEsol and the LDA: 11 values are off by a mean 17%, 27% and 15%, or with signs −14%, −27% and −9% (mark 15%). That misses.", "Undoped oxides' lattice constants at room temperature, in r²SCAN+rVV10, PBEsol and the LDA: 12 values are off by a mean 0.2%, 0.3% and 1.2%, or with signs −0.2%, −0.3% and −1.2% (mark 0.5%). That passes.", "Undoped oxides' optical permittivity, which for the first method is PBEsol's on its structure, in r²SCAN+rVV10, PBEsol and the LDA: 7 values are off by a mean 15%, 16% and 15%, or with signs 15%, 16% and 15% (mark 10%). That misses.", "Undoped oxides' gaps, mostly optical ones, in HSE06, the dielectric-dependent hybrid, r²SCAN+rVV10, PBEsol and the LDA: 18 values are off by a mean 8%, 6%, 29%, 42% and 40%, or with signs −2.6%, 3.0%, −29%, −42% and −40% (mark 10%); 11 changes are off by 38%, 20%, 38%, 48% and 43% of their mean size (mark 50%); the sign is right in 10, 11, 10, 9 and 10 of 11 (mark 80%). That passes.", "Undoped rutile TiO₂ is much too soft here. Its permittivity in r²SCAN+rVV10 is about 270 along a and 440 along c, against a measured 90 and 167 at room temperature, and 115 and 251 at 4 K (Samara and Peercy). So it probably turns polar too readily with strain or dopants. In PBEsol even the stress-free crystal distorts, by its vibration at (½, ½, ¼), which the real one doesn't.", "A ferroelectric cell's permittivity is that of one frozen domain. So a dopant or strain that makes it more polar can lower it here, and yet raise it at room temperature, by bringing the Curie point nearer. No such permittivity has a check against measurements.", "A finer k-mesh moved a soft mode's force constant by up to 0.1 eV/Å² in rutile, anatase and SrTiO₃, which is about 3% of a permittivity of 100, and 30% of one of 1,000. Equivalent axes can differ by as much. Four cases were repeated whole on finer meshes, which moved their gaps by under 1%.", "In the first 63 repeats in Quantum ESPRESSO, with other potentials, PBEsol's 1/ε differed by a median 3%. Soft crystals differed more: KTaO₃'s permittivity was about 330 here and 2,500 there, and BaO's 109 and 75.", "A doped cell is one arrangement, and not an average over them. So the arrangement, and the cell's shape, can decide the sign of a change, and of a trend with the share.", "The learned potential slightly favours polar forms. Of the first 135 cells that were searched again from another seed, two ended lower, by 1 and 4 meV per formula unit. "], "doubts": ["Some of these results are doubtful; see the notes after them."], "static_permittivity_along_a_b_c": {"r²SCAN+rVV10": [41.6, 41.6, 42.1], "PBEsol": [79.6, 76.3, 56.1], "LDA": [71.6, 64.6, 48.5]}, "mean_static_permittivity": {"r²SCAN+rVV10": 41.7, "PBEsol": 70.7, "LDA": 61.6}, "principal_static_permittivities": {"r²SCAN+rVV10": [22.8, 42.1, 60.3], "PBEsol": [25.9, 56.1, 130], "LDA": [24.7, 48.5, 112]}, "optical_permittivity_along_a_b_c": {"PBEsol on the r²SCAN+rVV10 structure": [5.91, 5.91, 6.44], "PBEsol": [6.28, 6.05, 6.6], "LDA": [6.41, 6.12, 6.66]}, "along each form's most polarisable axis (c in r²SCAN+rVV10; a in PBEsol and the LDA, by PBEsol's values)": {"static_permittivity's_numerical_range": {"r²SCAN+rVV10": [41.4, 42.8], "PBEsol": [77.0, 82.5], "LDA": [69.6, 73.8]}, "permittivity_between_fields_of_±1_MV_per_cm": {"r²SCAN+rVV10": 41.9, "PBEsol": 83.8, "LDA": 71.7}, "polarisation_gained_in_each_field_uC_per_cm2": {"r²SCAN+rVV10": [3.62, 3.62], "PBEsol": [5.82, 8.84], "LDA": [5.59, 6.94]}, "energy_stored_in_each_field_J_per_cm3": {"r²SCAN+rVV10": [1.8, 1.8], "PBEsol": [2.74, 4.68], "LDA": [2.68, 3.54]}}, "soft_mode_along_a_b_c_per_cm": {"r²SCAN+rVV10": [222, 222, 147], "PBEsol": [108, 108, 105], "LDA": [111, 111, 122]}, "its_share_of_the_ions'_permittivity": {"r²SCAN+rVV10": [0.59, 0.59, 0.17], "PBEsol": [0.32, 0.25, 0.23], "LDA": [0.25, 0.18, 0.15]}, "the_cell's_lowest_and_highest_optical_vibration_per_cm": {"PBEsol": [72, 3232]}, "gap_eV": {"r²SCAN+rVV10": 2.61, "PBEsol": 2.29, "LDA": 2.36, "HSE06": 3.84, "dielectric-dependent hybrid": 3.75}, "dielectric-dependent_hybrid's_share_of_exact_exchange": 0.164, "space_group": {"r²SCAN+rVV10": "Ima2, whose arrangement is itself polar", "PBEsol": "Pm, whose arrangement is itself polar", "LDA": "Pm, whose arrangement is itself polar"}, "a_b_c_A": {"r²SCAN+rVV10": [4.71, 4.71, 3.058], "PBEsol": [4.835, 4.564, 3.047], "LDA": [4.798, 4.494, 3.022]}, "angles_deg": {"r²SCAN+rVV10": [90.0, 90.0, 86.9], "PBEsol": [90.0, 90.0, 87.1], "LDA": [90.0, 90.0, 87.4]}, "volume_per_formula_unit_A3": {"r²SCAN+rVV10": 33.87, "PBEsol": 33.57, "LDA": 32.55}, "mean_polar_shift_of_Ti_along_a_b_c_A": {"r²SCAN+rVV10": [0.047, -0.047, 0.0], "PBEsol": [0.057, 0.003, 0.0], "LDA": [0.045, 0.002, 0.0]}, "polarisation_of_the_ions'_shifts_by_formal_charges_uC_per_cm2": {"r²SCAN+rVV10": 9.1, "PBEsol": 5.3, "LDA": 3.8}, "what_explains_them_in_r²SCAN+rVV10": {"by_element": {"Ti": {"mean_bond_A": 1.936, "shortest_bond_A": 1.829, "coordination": 5.4, "largest_shift_A": 0.3, "mean_PBEsol_born_charge_along_a_b_c_e": [5.65, 5.65, 6.37]}, "In": {"mean_bond_A": 2.151, "shortest_bond_A": 2.13, "coordination": 6.0, "largest_shift_A": 0.01, "mean_PBEsol_born_charge_along_a_b_c_e": [3.75, 3.75, 3.83]}, "O": {"largest_shift_A": 0.16, "mean_PBEsol_born_charge_along_a_b_c_e": [-2.66, -2.66, -2.92]}, "H": {"mean_bond_A": 0.972, "shortest_bond_A": 0.972, "coordination": 1.0, "largest_shift_A": 0.09, "mean_PBEsol_born_charge_along_a_b_c_e": [0.54, 0.54, 0.41]}}, "framework's_bonds": {"ideal": 48, "lost": 0, "new": 0}, "valence_edge": {"over_the_mean_potential_at_the_oxygen_cores_eV": 122.59, "elements'_shares": {"O": 0.98}}, "conduction_edge": {"over_the_mean_potential_at_the_oxygen_cores_eV": 125.21, "elements'_shares": {"Ti": 0.79, "In": 0.13, "O": 0.08}}}, "changes": {"from": "rutile TiO₂, stress-free", "1000 over the mean static permittivity": {"r²SCAN+rVV10": 20.9, "PBEsol": 12.0, "LDA": 12.1, "methods_agree_on_the_sign": "yes"}, "the permittivity between fields of ±1 MV/cm along the most polarisable axis": {"r²SCAN+rVV10": -262.1, "PBEsol": -331.2, "LDA": -200.3, "methods_agree_on_the_sign": "yes"}, "the gap, in eV": {"r²SCAN+rVV10": 0.4, "PBEsol": 0.42, "LDA": 0.52, "HSE06": 0.44, "dielectric-dependent hybrid": 0.75, "methods_agree_on_the_sign": "yes"}}, "r²SCAN+rVV10_structure": {"cell_A": [[4.836, 4.836, 0.0], [4.58, -4.58, 0.0], [-4.708, -0.128, -6.116]], "fractional_positions": {"Ti": "0.3759 0.8763 0.7378; 0.1241 0.6385 0.2622; 0.8619 0.3763 0.7378; 0.6381 0.1385 0.2622; 0.9583 0.0110 0.0000; 0.5417 0.5110 0.0000", "In": "0.2500 0.2505 0.5000; 0.7500 0.7505 0.5000", "O": "0.3857 0.1814 0.7744; 0.3890 0.5913 0.7728; 0.0692 0.7508 0.5004; 0.4308 0.7504 0.4996; 0.1110 0.3185 0.2272; 0.1143 0.9070 0.2256; 0.2000 0.4858 0.0000; 0.8838 0.0913 0.7728; 0.8887 0.6814 0.7744; 0.5688 0.2504 0.4996; 0.9312 0.2508 0.5004; 0.6113 0.4070 0.2256; 0.3000 0.9858 0.0000; 0.6911 0.0012 0.0000; 0.6162 0.8185 0.2272; 0.8089 0.5012 0.0000", "H": "0.2206 0.3374 0.0000; 0.2794 0.8374 0.0000"}}, "notes_on_the_results": {"doubts": ["The rutile cell ends in another form in r²SCAN+rVV10 than in PBEsol and the LDA, so their values are for different structures, in which some distances differ by about 1.6 Å or more, even at one volume.", "The functionals differ more than twofold on the polarisation of its ions' shifts, so their static permittivities are for different states.", "In PBEsol the cell is polar, so its permittivity may be a frozen ferroelectric's, and far from that at room temperature."]}, "run_times": ["a search with the learned potential PET-MAD, 2 runs (26 atoms): 192 to 230 s each on 16 vCPUs (AMD EPYC).", "a search with the learned potential PET-MAD, 2 runs (26 atoms): 312 to 430 s each on 32 vCPUs (AMD EPYC).", "PBEsol relaxation in VASP, 16 runs (26 atoms): 197 to 526 s each on 16 vCPUs (AMD EPYC, Intel Xeon).", "PBEsol forces on displaced atoms in VASP, 17 runs (26 atoms): 539 to 1,498 s each on 16 vCPUs (AMD EPYC, Intel Xeon).", "r²SCAN+rVV10 relaxation in VASP, 5 runs (26 atoms): 675 to 1,329 s each on 16 vCPUs (AMD EPYC, Intel Xeon).", "PBEsol permittivity and Born charges by perturbation theory in VASP, 4 runs (26 atoms): 814 to 1,880 s each on 16 vCPUs (AMD EPYC, Intel Xeon).", "r²SCAN+rVV10 forces on displaced atoms in VASP, 15 runs (26 atoms): 652 to 1,595 s each on 16 vCPUs (AMD EPYC, Intel Xeon).", "LDA relaxation in VASP, 4 runs (26 atoms): 232 to 419 s each on 16 vCPUs (AMD EPYC, Intel Xeon).", "LDA forces on displaced atoms in VASP, 9 runs (26 atoms): 98 to 752 s each on 16 vCPUs (AMD EPYC, Intel Xeon).", "r²SCAN+rVV10 relaxation under constant forces in VASP (26 atoms): 1,457 s on 16 vCPUs (AMD EPYC).", "PBEsol relaxation under constant forces in VASP, 3 runs (26 atoms): 265 to 484 s each on 16 vCPUs (AMD EPYC, Intel Xeon).", "LDA permittivity and Born charges by perturbation theory in VASP, 2 runs (26 atoms): 1,355 to 1,551 s each on 16 vCPUs (AMD EPYC, Intel Xeon).", "LDA relaxation under constant forces in VASP, 3 runs (26 atoms): 362 to 607 s each on 16 vCPUs (AMD EPYC).", "r²SCAN+rVV10 levels on a fine mesh in VASP (26 atoms): 606 s on 16 vCPUs (AMD EPYC).", "PBEsol levels on a fine mesh in VASP, 4 runs (26 atoms): 207 to 383 s each on 16 vCPUs (AMD EPYC, Intel Xeon).", "LDA levels on a fine mesh in VASP (26 atoms): 459 s on 16 vCPUs (AMD EPYC).", "HSE06 single point in VASP, 3 runs (26 atoms): 664 to 850 s each on 32 vCPUs (AMD EPYC, Intel Xeon).", "dielectric-dependent hybrid single point in VASP (26 atoms): 980 s on 32 vCPUs (AMD EPYC)."]}